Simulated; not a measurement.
{"formula": "Ag2MgSiSe3S", "space_group": "Cm", "property": "point defect", "of": {"defect": "P on Si's site"}, "method": {"name": "r²SCAN supercell at one k-point, searched from several starting structures in PBEsol, corrected for its size, and set against HSE06's band edges", "program": "VASP 6.6.1, with our DFT code for the band edges and the permittivity, and pydefect 0.10.1 for the correction", "known_error": "Twenty donors' levels were 0.15 eV from measured ones on average, but the seven deeper than 0.1 eV were 0.4 off and the worst 1.4; formation energies were 0.5 eV off for Schottky and Frenkel pairs, nearly all in halides, and a like calculation of neutral oxygen vacancies was 0.8 eV off."}, "notes": ["Charges from +1 to −3 were calculated, in a supercell of 48 atoms whose images lie 10.8 Å apart. There, at one mean-value k-point, away from Γ, VASP relaxed 20 defect structures with PBEsol, and then, with r²SCAN, the best at each charge that the defect held. A relaxation stops, often at its first step in the second functional, once it is predicted to gain under 4 meV more in the first or 8 meV in the second, and that gain is counted. One that runs out of steps may have up to 50 meV left. The size correction (after Kumagai and Oba) uses a static permittivity of 8.3 to 8.6 by axis.", "Only the nearest neighbours are listed, so longer bonds may be left out.", "The remaining notes are on the crystal's structure and ground state.", "r²SCAN puts Cu's and Ag's filled d levels too high, so such a compound's gap is typically 0.6 to 1.1 eV too narrow, and can close."], "caution": "Some of these results are doubtful; see the notes after them.", "values": {"stable_charges": null, "transition_levels": null, "formation_energy_with_fermi_level_at_valence_band_top_eV": null, "formation_energy_with_fermi_level_in_mid_gap_eV": null}, "structure": {"cell": {"a": 7.998, "b": 8.095, "c": 7.183, "beta": 123.52}, "sites": [["Ag", "4b", 0, 0.2327, 0], ["Mg", "2a", 0.4898, 0, 0.482], ["Si", "2a", 1.0006, 0, 0.4858], ["Se", "2a", 0.6573, 0, 0.2548], ["Se", "4b", 0.1082, 0.2273, 0.7121], ["S", "2a", 0.1167, 0, 0.2787]], "relaxed_in": "r²SCAN", "starting_structure": "a calculated one from the Open Quantum Materials Database"}, "ground_state": {"method": "r²SCAN", "program": "our DFT code", "energy_above_hull_meV_per_atom": 54, "magnetic_order": "none"}, "notes_on_the_results": {"notes": ["The band edges are HSE06's, by our DFT code, 1.9 eV apart. Aligned by the mean electrostatic potential, HSE06's valence-band top lies 0.41 eV below r²SCAN's, and its conduction-band bottom 0.16 eV above r²SCAN's, whose gap is 1.34 eV with the supercell's settings. Unless it is said below, a deep level stays put while those edges move, so its depth changes by that edge's shift.", "The defect's levels aren't settled, since at a charge of −3 the whole cell rearranged. Started from the same rearrangement, the perfect supercell gains nothing that matters in PBEsol, so the rearrangement is the defect's own, and reaches too far for this cell.", "The study goes on without counting those runs of the defect, so none of the numbers below is settled. As the Fermi level rises through the gap, the defect's charge goes from +1 to 0, then −1. (+1/0) lies 1.23 eV above the valence-band top and 0.68 eV below the conduction-band bottom. (0/−1) lies 1.31 eV above the valence-band top and 0.59 eV below the conduction-band bottom. A missing state could only deepen the donor level.", "At a charge of +1, it has 1 S at 2.09 Å and 3 Se at 2.25 Å, where Si had 1 S at 2.15 Å and 3 Se at 2.29 Å. At a charge of 0, with one unpaired electron and 80% of the atoms' spin on one P, three Se and one S, it has 1 S at 2.17 Å and 3 Se at 2.38 Å, where Si had 1 S at 2.15 Å and 3 Se at 2.29 Å. At a charge of −1, it has 1 S at 2.11 Å and 2 Se at 2.33 Å, where Si had 1 S at 2.15 Å and 3 Se at 2.29 Å (of which 1 Se is now 3.76 Å away), and lies 1.6 Å off the site.", "Formation energy, not settled: 1.25 eV with the Fermi level in mid-gap (0.29 eV at the valence-band top and 0.93 eV at the conduction-band bottom), under the conditions of growth that favour the defect most, with chemical potentials, counted from the elements at 0 K, of −0.04 eV for P and −0.96 eV for Si, in equilibrium with solid Mg₂SiSe₄ from the Materials Project, solid SiSe₂ (structure by analogy) and solid Mg₂P₂Se₆ from the Materials Project. These energies put the crystal 54 meV per atom above its competing phases of other formulas, so it is taken as level with them, which narrows the chemical potentials' range or fixes them.", "At a charge of 0 the defect can capture a hole from the valence-band top, which frees 1.23 eV. Its luminescence isn't settled, since its levels aren't, so these numbers are only for information. The atoms then move, by 2.4 amu^½ Å in mass-weighted distance, and give 0.43 eV to phonons, so the emission peaks at 0.79 eV. Of that relaxation, 0.07 eV is the correction for the cell's size, mostly for the ions' polarisation beyond it. The motion and its forces are only those within the cell. By the forces that set off that motion, the phonons' mean energy is 26 meV, and so the Huang–Rhys factor is 17. That makes the band 0.25 eV wide at half its height in the cold, and 0.37 eV at 300 K. The two states' parabolas cross 0.36 eV up, which is the classical barrier to capture without light. Any error in HSE06's gap passes into these energies.", "At a charge of −3 at least one starting structure didn't settle, or rearranged the whole cell, and is left out.", "These further numbers aren't settled. Another state at a charge of −3 isn't counted, since the whole cell rearranged. If it is counted, then by r²SCAN's own states, at +1, 0, −1, −2 and −3, the uncounted state at a charge of −3 misses being stable by 0.73 eV. At a charge of 0 the search for a trapped electron found one that is bound by 0.87 eV, but only 20% of it lies on its leading atom. The distortion that traps the electron costs 0.47 eV, so that its light would peak at 0.57 eV."]}, "run_times": {"this_property": ["Our DFT code, r²SCAN single point (8 atoms, 60 k-points): 12 s on 4 vCPUs (AMD EPYC).", "Our DFT code, HSE06 single point with band energies (8 atoms, 75 k-points, bands at 1 k-point): 1.7 min on 16 vCPUs (AMD EPYC).", "Our DFT code, r²SCAN single point with band energies (8 atoms, 100 k-points, bands at 4 k-points): 18 s on 4 vCPUs (AMD EPYC).", "Our DFT code, r²SCAN DFPT Γ-point phonons, permittivity and Born charges with their ground state (8 atoms, 128 k-points, further k-points of its own for the field's response): 88 s on 16 vCPUs (AMD EPYC).", "pydefect, finite-size charge corrections, 29 runs: 2 to 4 s each on 4 vCPUs, summing to 83 s.", "Its runs, timed or not, include those on the perfect crystal, and any on an element, but not those behind its hull of competing phases."]}}